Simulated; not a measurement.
{"formula": "V2RhPd6", "space_group": "C2/m", "property": "electric field gradients and quadrupole couplings", "method": {"name": "r²SCAN", "program": "our DFT code", "known_error": "In our tests on 74 crystals, none a known magnet or with a U, 83 quadrupole couplings lay typically 10% from the measured ones, but small ones can be far off, and in four salts with nearly degenerate d orbitals Fe's Mössbauer splittings were mostly 1.6 to 3 times too large."}, "notes": ["The gradients are for atoms at rest. Vzz is the tensor's principal value of largest size. A coupling is the size of eQVzz/h, for the isotope's tabulated quadrupole moment Q (Stone, IAEA, INDC(NDS)-0833, 2021). A site's number counts its element's sites in the structure's order.", "The gradients are those of the magnetic state, whose order, uneven filling of the orbitals or slight distortion can give a site a gradient or an asymmetry that the structure's symmetry forbids. Where it makes a site's atoms differ, the largest is given. An NQR line leaves out the hyperfine field of that order, which would split it.", "The remaining notes are on the crystal's structure and ground state.", "r²SCAN can give a metal moments that are too large, or that the real one lacks, and can choose the wrong order."], "caution": "Some of these results are doubtful; see the notes after them.", "structure": {"cell": {"a": 11.739, "b": 3.789, "c": 6.15, "beta": 108.39}, "sites": [["V", "4i", 0.4444, 0, 0.68], ["Rh", "2a", 0, 0, 0], ["Pd", "4i", 0.1049, 0, 0.6619], ["Pd", "4i", 0.2176, 0, 0.3359], ["Pd", "4i", 0.3357, 0, 1]], "relaxed_in": "r²SCAN", "starting_structure": "a calculated one from the Alexandria database"}, "values": {"sites": {"V": {"Vzz_1e21_V_per_m2": 1.6, "asymmetry": 0.54, "Vzz_axis": "at 42° to its shortest bond (to Rh)", "isotope": "51V", "quadrupole_coupling_size_MHz": 2.01, "highest_NQR_line_MHz": 0.418}, "Rh": {"Vzz_1e21_V_per_m2": -6.28, "asymmetry": 0.04}, "Pd1": {"Vzz_1e21_V_per_m2": 5.14, "asymmetry": 0.44, "isotope": "105Pd", "quadrupole_coupling_size_MHz": 82.0, "highest_NQR_line_MHz": 23.8}, "Pd2": {"Vzz_1e21_V_per_m2": -3.62, "asymmetry": 0.49, "isotope": "105Pd", "quadrupole_coupling_size_MHz": 57.8, "highest_NQR_line_MHz": 16.6}, "Pd3": {"Vzz_1e21_V_per_m2": -2.86, "asymmetry": 0.65, "isotope": "105Pd", "quadrupole_coupling_size_MHz": 45.6, "highest_NQR_line_MHz": 12.8}}}, "ground_state": {"method": "r²SCAN", "program": "our DFT code", "energy_above_hull_meV_per_atom": 41, "magnetic_order": "antiferromagnetic"}, "notes_on_the_results": {"notes": ["By Löwdin's projections, V's d orbitals hold 3.71 electrons, and dxy + dx²−y² − (dxz + dyz)/2 − dz² is +0.07, with z along the axis of Vzz. These counts move charge from anions to cations, so they compare only between sites with like neighbours, and to about 0.03 electron. A positive imbalance makes Vzz more positive, but uneven p orbitals, which aren't counted, often outweigh it.", "The gradient at Pd1, Pd2 and Pd3 is what is left of large parts that cancel. In our repeats of gradients over 0.3 × 10²¹ V/m² that passed our other checks, our DFT code's and VASP's sizes differed by over a quarter at 3 of 36 sites of Pd and 12 of 55 of Pt.", "At Rh, Pd1, Pd2 and Pd3, a coarser mesh of k-points may change the gradient by up to a quarter, or by 0.04 × 10²¹ V/m² where it is small."]}, "run_times": {"this_property": ["Our DFT code, r²SCAN single point with electric field gradients, 4 runs (18 atoms, spin-polarised): from 2.5 min (392 k-points) to 8.5 min (810 k-points) on 16 vCPUs (AMD EPYC), summing to 20 min.", "Our DFT code, r²SCAN single point, 2 runs (18 atoms, 392 k-points, spin-polarised): 3.5 to 4.7 min each on 16 vCPUs (AMD EPYC).", "Together these used 7.5 vCPU-hours."]}}